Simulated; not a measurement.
{"formula": "Sr2ZnP2", "space_group": "Ibam", "property": "large polarons", "method": {"name": "r²SCAN+rVV10, by Fröhlich's model and Feynman's solution of it, from the band masses, the Born charges and the vibrations at Γ, with the response to a field in r²SCAN", "program": "dft", "known_error": "In our tests on six simple semiconductors and halides, the electrons' coupling lay within 20% of the value that follows from measurements in five (listed by Devreese, arXiv:cond-mat/0004497) and was half of it in CuCl (whose measured phonon we took from memory), and holes, edges of d or f bands and compounds of Pb, Bi or Po weren't tested."}, "notes": ["Masses are in electron masses, at the polar phonons' energy from each band edge, and α is the Fröhlich coupling. The model leaves out short-range forces, which can trap a carrier whatever its α.", "Here k is in the reciprocal vectors of the cell that is given."], "caution": "Some of these results are doubtful; see the notes after them.", "values": {"electron_frohlich_coupling": 1.14, "electron_polaron_binding_meV": 39, "electron_polaron_mass_m_e": 0.77, "hole_frohlich_coupling": 1.16, "hole_polaron_binding_meV": 40, "hole_polaron_mass_m_e": 0.76, "mean_longitudinal_polar_phonon_meV": 34}, "structure": {"cell": {"a": 6.443, "b": 12.456, "c": 6.173}, "sites": [["Sr", "8j", 0.1912, 0.3594, 0], ["Zn", "4a", 0, 0, 0.25], ["P", "8j", 0.2089, 0.1109, 0]], "relaxed_in": "r²SCAN+rVV10", "starting_structure": "a calculated one from the Open Quantum Materials Database"}, "ground_state": {"method": "r²SCAN+rVV10", "program": "dft", "energy_above_hull_meV_per_atom": 0, "magnetic_order": "none"}, "notes_on_the_results": {"notes": ["ε∞ is 7.94 and ε₀ is 17.5, and 1/ε∞ − 1/ε₀, as a mean over directions, is 0.0683. The longitudinal polar modes that screen most lie between 27 and 38 meV.", "Electrons, at the zone-boundary point k = (0, 1, 0): the conductivity mass is 0.61, and α uses ⟨√m⟩² = 0.68. Summed over the polar modes, α is 1.14, and with a mean phonon of 34 meV the length √(ħ/2mω) is 12.9 Å. The polaron is bound by 39.4 meV, and its mass is 0.77. With the band's anisotropy, the coupling is taken to add to the polaron's mass as α = 1.26 would in a round band. By direction and band, the masses run from about 0.36 to 1.5 or more, so one mass stands for them only roughly.", "Holes, at Γ: the conductivity mass is 0.57, and α uses ⟨√m⟩² = 0.70. Summed over the polar modes, α is 1.16, and with a mean phonon of 34 meV the length √(ħ/2mω) is 12.6 Å. The polaron is bound by 40.2 meV, and its mass is 0.76. With the band's anisotropy, the coupling is taken to add to the polaron's mass as α = 1.60 would in a round band. By direction and band, the masses run from about 0.19 to 1.6 or more, so one mass stands for them only roughly.", "With so narrow a calculated gap, ε∞ and a light band's mass can be far off, and the polarons' values with them.", "The remaining notes are on the crystal's structure and ground state.", "At its size, the gap in r²SCAN+rVV10 is typically 20 to 40% too narrow, by our tests, and can be under half the real one."]}, "run_times": {"this_property": ["r²SCAN+rVV10 finite-difference Γ-point phonons with their ground state (10 atoms, 96 k-points): 68 s on 16 vCPUs (Intel Xeon).", "r²SCAN DFPT permittivity and Born charges with their ground state (10 atoms, 96 k-points, further k-points of its own for the field's response): 22 s on 16 vCPUs (AMD EPYC).", "r²SCAN+rVV10 single point with band energies, 2 runs (10 atoms, 36 k-points, bands at 56 k-points): 26 s each on 4 vCPUs (Intel Xeon).", "Together these used 27 vCPU-minutes."]}}